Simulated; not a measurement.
{"formula": "RbGdO2", "space_group": "R-3m", "property": "magnetocrystalline anisotropy and orbital moments", "method": {"name": "r²SCAN with spin–orbit coupling, in the projected form, by second variation, and then self-consistently", "program": "dft", "known_error": "On insulators of Gd and Eu in our tests, the results that passed our checks missed the measured anisotropy by up to 0.4 meV for each such atom. r²SCAN has no unique form for spins that can tilt. On 60 random magnets with small cells, in the DFT code but with older PAW data and coarser k-meshes, the spin–orbit part in its multicollinear form, which we trust less, differed from the projected form's by a median of 21%, and had the other sign for 6."}, "notes": ["These values belong to the calculated collinear order, which may well not be the real one, and another order would have others.", "A half-filled f shell has next to no orbital moment, so its own anisotropy is small. In our tests on gadolinium and on compounds of it and of europium, the results that passed our checks missed the measured anisotropy by up to 0.4 meV for each such atom in insulators, in r²SCAN, and by up to 1.8 in metals, in PBEsol.", "The anisotropy is for 0 K, and includes the dipolar energy. We haven't tested the orbital moments against measurements.", "The remaining notes are on the crystal's structure and ground state.", "The gap in r²SCAN is typically 20 to 30% too narrow, by our tests.", "r²SCAN can choose the wrong magnetic order, or give one to a crystal that really has none."], "values": {"anisotropy_constant_MJ_per_m3": 0.06, "anisotropy_energy_meV_per_magnetic_atom": 0.026, "easy_axis": "a", "hard_axis": "[0.50 1 −0.01]", "direction_is_clear_of_the_known_error": false, "orbital_moments_μB": {"spins along a": {"Gd": 0.016}, "spins along [0.16 0.32 1]": {"Gd": 0.018}}}, "structure": {"cell": {"a": 3.542, "c": 19.568}, "sites": [["Rb", "3a", 0, 0, 0], ["Gd", "3b", 0, 0, 0.5], ["O", "6c", 0, 0, 0.2261]], "relaxed_in": "r²SCAN", "starting_structure": "a measured one from the Crystallography Open Database"}, "ground_state": {"method": "r²SCAN", "program": "dft", "energy_above_hull_meV_per_atom": 0, "magnetic_order": "antiferromagnetic"}, "notes_on_the_results": {"notes": ["In the calculated order, spins are opposed in 2/3 of the Gd–Gd pairs at 3.54 Å. The real crystal's pattern can be another.", "Spin–orbit coupling is added to the collinear state by second variation, and then self-consistently. In r²SCAN the spin moments within atomic spheres are Gd ±6.87 μB. Without spin–orbit coupling, and on a rough k-mesh, the gap is about 3.9 eV. With the coupling, the narrowest in the self-consistent runs is 3.82 eV.", "The easiest direction comes out as a. Spins along [0.16 0.32 1] cost 0.0264 meV per magnetic atom more, and along [0.50 1 −0.01], the hardest, 0.3222. The barrier between the first two is K = 0.060 MJ/m³. K is less than semilocal functionals can miss by for half-filled f shells, so which direction is easier isn't settled. The order has less symmetry than the crystal, and this is for the domain whose spins are reversed by the shortest step along [110] and kept by that along a.", "In meV per magnetic atom, the energy along [0.16 0.32 1] less that along a is made of −0.049 from spin–orbit coupling in second variation, +0.009 from making it self-consistent and +0.067 from the dipolar fields between the atoms (without a sample's shape). Half the change in each element's spin–orbit energy is Rb −0.001, Gd −0.010, O −0.008. That splits what two elements cause together equally between them, and would add up to the first part if second order were exact. Here the shares add up to −0.019, which is far from it, so they are at best a rough guide to which element causes the anisotropy.", "Orbital moments are means over a site's atoms, projected on orthogonalised (Löwdin) atomic orbitals, in second variation, and positive where parallel to the atom's spin.", "The dipolar part is summed over the spin density of the run without spin–orbit coupling. It leaves out each atom's field on itself, taking an atom to be all the points that lie nearest to it. With touching spheres as the atoms, it would be +0.064 meV per magnetic atom, in place of +0.067.", "In its projected form, r²SCAN sees the spin density only along the direction that is being tested, so a tilt of the spins away from that direction has no exchange field.", "The finest k-mesh has 640 points, with a smearing of 0.05 eV. The directions are compared by their free energies at that smearing. The PAW data and the cutoff, of 594 eV, are the defaults of the DFT code."]}, "run_times": {"this_property": ["r²SCAN single point (8 atoms, 80 k-points, spin-polarised): 4 s on 8 vCPUs (AMD EPYC).", "NumPy and SciPy, dipolar sum over the spin density: 1 s on 8 vCPUs (AMD EPYC).", "r²SCAN single point with force-theorem magnetic anisotropy, continued from the converged state, 2 runs (8 atoms, 80 k-points, spin-polarised): 15 s and 42 s (640-point k-mesh for the non-self-consistent bands) on 8 vCPUs (AMD EPYC).", "r²SCAN+SOC single point, 4 runs (8 atoms, 640 k-points, non-collinear): 67 to 72 s each on 8 vCPUs (AMD EPYC), summing to 4.6 min.", "Together these used 45 vCPU-minutes."]}}